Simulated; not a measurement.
{"formula": "Zr2Br3Cl3", "space_group": "Pm", "property": "Bader charges", "method": {"name": "r²SCAN+rVV10, with Bader's analysis of the density", "program": "our DFT code", "known_error": "In our tests on over 100 crystals, our DFT code's and VASP's mean charges of an element differed by 0.01 e in the median, and by about 0.3 e at most, in perchlorates, where our DFT code's match a calculation with all the electrons."}, "notes": ["A Bader charge is not an oxidation state: in a salt it's usually smaller, and in an alloy it also counts how the atoms share the space.", "Our own script averages the atoms' charges, and gives any maximum of the density on a bond between two like atoms of a non-metal or metalloid to those atoms."], "caution": "The crystal's structure or ground state is in some doubt; see the notes after the results.", "structure": {"cell": {"a": 6.455, "b": 6.149, "c": 6.59, "beta": 118.59}, "sites": [["Zr", "2c", 0, 0.2614, 0], ["Br", "1a", 0.0131, 0, 0.6757], ["Br", "1a", 0.3319, 0, 0.3251], ["Br", "1b", 0.6597, 0.5, 0.6693], ["Cl", "1a", 0.6944, 0, 0.0087], ["Cl", "1b", 0.3202, 0.5, 0.0026], ["Cl", "1b", 0.9904, 0.5, 0.3094]], "relaxed_in": "r²SCAN+rVV10", "starting_structure": "a calculated one from the Open Quantum Materials Database"}, "values": {"mean_charges_e": {"Zr": 1.93, "Br": -0.61, "Cl": -0.67}, "mean_basin_volumes_Å3": {"Zr": 13.4, "Br": 36.0, "Cl": 31.1}}, "ground_state": {"method": "r²SCAN+rVV10", "program": "our DFT code", "energy_above_hull_meV_per_atom": 9, "magnetic_order": "none"}, "notes_on_the_results": {"notes": ["The remaining notes are on the crystal's structure and ground state.", "In r²SCAN+rVV10, a gap as narrow as this crystal's is often half the real one, or less."]}, "run_times": {"this_property": ["Our DFT code, r²SCAN+rVV10 single point with Bader charges (8 atoms, 180 k-points): 41 s on 4 vCPUs (Intel Xeon)."]}}